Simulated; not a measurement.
{"formula": "Ti5O2", "space_group": "C2/c", "property": "Bader charges", "method": {"name": "r²SCAN, with Bader's analysis of the density", "program": "our DFT code", "known_error": "In our tests on over 100 crystals, our DFT code's and VASP's mean charges of an element differed by 0.01 e in the median, and by about 0.3 e at most, in perchlorates, where our DFT code's match a calculation with all the electrons."}, "notes": ["Sites are numbered by element in the order of the structure's list, and are given only where an element's atoms differ by 0.05 e or more.", "A Bader charge is not an oxidation state: in a salt it's usually smaller, and in an alloy it also counts how the atoms share the space.", "Our own script averages the atoms' charges, and gives any maximum of the density on a bond between two like atoms of a non-metal or metalloid to those atoms.", "Electrons between the atoms, as in an electride, count as an atom's unless the density has a maximum there."], "values": {"mean_charges_e": {"Ti": 0.6, "O": -1.49}, "charges_of_unlike_sites_e": {"Ti1": 0.46, "Ti2": 0.54, "Ti3": 0.73}, "mean_basin_volumes_Å3": {"Ti": 14.3, "O": 9.5}}, "structure": {"cell": {"a": 12.993, "b": 5.17, "c": 5.594, "beta": 105.4}, "sites": [["Ti", "4e", 0, 0.0964, 0.25], ["Ti", "8f", 0.1028, 0.4192, 0.9524], ["Ti", "8f", 0.1991, 0.0828, 0.6528], ["O", "8f", 0.151, 0.2477, 0.3003]], "relaxed_in": "r²SCAN", "starting_structure": "a calculated one from the Open Quantum Materials Database"}, "ground_state": {"method": "r²SCAN", "program": "our DFT code", "energy_above_hull_meV_per_atom": 12, "magnetic_order": "none"}, "run_times": {"this_property": ["Our DFT code, r²SCAN single point with Bader charges (14 atoms, 540 k-points): 21 s on 16 vCPUs (Intel Xeon)."]}}